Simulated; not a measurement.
{"formula": "K2HoYSe4", "space_group": "P2/m", "property": "orbital make-up of the electronic states", "method": {"name": "r²SCAN+rVV10, with Löwdin's projections of the states", "program": "our DFT code", "known_error": "In our tests on 61 crystals, our DFT code and VASP agreed within 0.05 eV on a centre and 1 point on a share nine times in ten, but another choice of orbitals often changes a share by 10 to 60% of itself, and typically moves a centre by 0.1 eV, or by 0.3 for an early metal's d and 0.7 for a metal's p."}, "notes": ["Our DFT code projects the states on free atoms' orbitals, made orthogonal by Löwdin's method, and our own script averages over energy, so counts and shares are approximate.", "A shell's centre is the mean energy of the middle 80% of its filled states, over all its element's atoms, and its marks are the means around their 10% and 90% points. Its count includes its share of the bonds, so a formally empty shell has one too.", "Energies are from the valence-band top, and states are counted down to −17 eV. A shell may have gaps between its marks, so its centre is a mean and needn't be a level. Weight in a distant band can pull a mark far out, and the centre too.", "The shares of the highest filled and the lowest empty state are means over any states that are degenerate with them. Those within 0.3 eV can differ, since a flatter band nearby can outweigh that state.", "The rest of the states lies in shells that aren't named, such as most elements' outer s, or in no orbital, as between the atoms. Most metals' empty p shells aren't projected on, so their neighbours' counts and shares take in part of that weight.", "The d shells of Ho and Y are wide enough to take in part of the neighbours' states, so their weight in the filled states can be too high.", "These states are calculated without spin–orbit coupling, which would split Se 4p.", "The remaining notes are on the crystal's structure and ground state.", "Ho is calculated as trivalent, with its 4f electrons held in the core, so their moment and levels are left out. Its PAW file is pslibrary's, regenerated with an added f projector that was set by agreement with VASP.", "The gap in r²SCAN+rVV10 is usually too narrow, but the 4f levels that are left out, above all Pr's and Tb's, can really lie inside a wide gap, and make the real one narrower still."], "values": {"filled_shells": {"K 3p": {"electrons_per_atom": 6.0, "centre_eV": -13.17, "lower_mark_eV": -13.3, "upper_mark_eV": -12.9}, "Ho 5d": {"electrons_per_atom": 1.8, "centre_eV": null, "lower_mark_eV": null, "upper_mark_eV": -1.2}, "Y 4d": {"electrons_per_atom": 1.7, "centre_eV": null, "lower_mark_eV": null, "upper_mark_eV": -1.2}, "Se 4p": {"electrons_per_atom": 4.9, "centre_eV": -1.59, "lower_mark_eV": -2.7, "upper_mark_eV": -0.6}}, "shares_within_0.3_eV_of_the_valence_band_top_percent": {"Se 4p": 95, "Y 4d": 1, "Ho 5d": 1, "the rest": 2}, "shares_within_0.3_eV_of_the_conduction_band_bottom_percent": {"Y 4d": 41, "Ho 5d": 36, "Se 4p": 8, "the rest": 16}, "shares_of_the_highest_filled_state_percent": {"Se 4p": 99, "the rest": 1}, "shares_of_the_lowest_empty_state_percent": {"Ho 5d": 42, "Y 4d": 36, "Se 4p": 6, "the rest": 16}}, "structure": {"cell": {"a": 7.21, "b": 4.161, "c": 7.926, "beta": 107.66}, "sites": [["K", "1a", 0, 0, 0], ["K", "1e", 0.5, 0.5, 0], ["Ho", "1f", 0, 0.5, 0.5], ["Y", "1g", 0.5, 0, 0.5], ["Se", "2m", 0.2342, 0, 0.707], ["Se", "2n", 0.2624, 0.5, 0.2923]], "relaxed_in": "r²SCAN+rVV10", "starting_structure": "a calculated one from the Alexandria database"}, "ground_state": {"method": "r²SCAN+rVV10", "program": "our DFT code", "energy_above_hull_meV_per_atom": 0, "magnetic_order_without_4f_moments": "none"}, "notes_on_the_results": {"notes": ["Part of Ho 5d lies far down, among the s bands, which pull its lower mark down to −11.0 eV, and can pull its centre too, which comes out at −2.77 eV, so neither is given as a value.", "Part of Y 4d lies far down, among the s bands, which pull its lower mark down to −10.5 eV, and can pull its centre too, which comes out at −2.64 eV, so neither is given as a value.", "The highest energy at which K 3p holds most of the states is −13.05 eV, and the next band begins 0.75 eV above that."]}, "run_times": {"this_property": ["Our DFT code, r²SCAN+rVV10 single point with density of states (8 atoms, 96 k-points, 832-point k-mesh for the density of states): 23 s on 16 vCPUs (AMD EPYC)."]}}